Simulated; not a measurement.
{"formula": "VW5Mo4", "space_group": "P4/mmm", "property": "optical response and colour of a metal", "method": {"name": "r²SCAN", "program": "dft", "known_error": "In our tests on 21 metals, its reflectance near 633 nm missed the measured one by 4 percentage points in the median, but by 19 to 28 in copper, TiN and AuAl₂, and in an earlier test by 38 in VN."}, "notes": ["The spectrum is that of independent particles, without local fields or spin–orbit coupling. The free electrons' damping isn't calculated, but taken as 0.1 eV. The transitions between bands are smeared by 0.1 eV, and their lifetimes, which would smooth peaks and dips, are left out.", "A reflectance is a flat surface's at normal incidence, and the colour is that of its mirror reflection in daylight. They and ε are means over polarisations. The film is free-standing and has that mean ε, and the sunlight is AM1.5G. The sphere is far smaller than the wavelength, and a value for a range is a mean over photon energy.", "The lowest plasmon is taken as the first energy at which ε₁ rises through zero with an ε₂ under 2, or under 5 if that zero is sharp. The strongest peak of energy loss can lie far higher. Over 8 eV ε₁ often grazes zero, so the plasmon can be many eV wide, and another zero could have counted. Its energy hasn't been tested against measurement."], "values": {"unscreened_plasma_energy_of_free_electrons_eV": 6.52, "least_unscreened_plasma_energy_over_polarisations_eV": 6.16, "polarisation_of_plasmon_and_onset": "none, as they are those of the mean ε", "lowest_plasmon_eV": 15.66, "interband_onset_eV": null, "reflectance_percent": {"450 nm": 55, "550 nm": 55, "633 nm": 58, "650 nm": 58}, "permittivity_at_633_nm": {"ε1": 0.13, "ε2": 26}, "interband_ε2": {"0.5 eV": 46, "0.75 eV": 31, "1 eV": 32, "1.25 eV": 32, "1.5 eV": 31, "2 eV": 25, "3 eV": 24, "5 eV": 24}, "colour_CIELAB": {"L*": 79, "a*": 2, "b*": 0, "C*": 2}, "sunlight_absorbed_by_an_opaque_piece_percent": 36, "daylight_through_a_10_nm_film_percent": 18, "width_of_hyperbolic_range_eV": 0.0, "absorption_of_a_small_sphere_in_water_um2_per_um3": {"400 to 700 nm": 10, "700 to 1350 nm": 4.2}, "mean_interband_ε2_from_800_to_2500_nm": 33}, "structure": {"cell": {"a": 3.145, "c": 15.682}, "sites": [["V", "1a", 0, 0, 0], ["W", "1d", 0.5, 0.5, 0.5], ["W", "2h", 0.5, 0.5, 0.0968], ["W", "2h", 0.5, 0.5, 0.298], ["Mo", "2g", 0, 0, 0.1969], ["Mo", "2g", 0, 0, 0.3989]], "relaxed_in": "r²SCAN", "starting_structure": "a calculated one from the Alexandria database"}, "ground_state": {"method": "r²SCAN", "program": "dft", "energy_above_hull_meV_per_atom": 14, "magnetic_order": "none"}, "notes_on_the_results": {"notes": ["The free electrons' plasma energy is 6.52 eV (6.7 across c and 6.2 along c). The mean ε₁ first rises through zero at 1.94 eV, but with an ε₂ of 26 that is too damped to count as a plasmon. The lowest zero that is sharp, or has little loss, is the plasmon at 15.66 eV.", "Up to 8 eV, the mean ε₂ of the transitions between bands has a local peak of 25 at 4.8 eV. It is already over 1 at 0.3 eV, the lowest energy that is looked at, so no onset is given. A clear window, in which it stays under 1 just above the plasmon, is looked for only where the plasmon lies under 5 eV.", "At 633 nm, by axis, ε is 0.34 + 27i across c and −0.29 + 24i along c.", "The absorption of a small sphere of it in water has no strong, clear peak between 0.5 and 5 eV, but rises to 22 μm² per μm³ by 5 eV. The sphere's plasmon needs ε₁ near −3.5 and a small ε₂.", "From 1.85 eV to 1.98 eV, ε₁ is negative for one polarisation and positive for another, and that is the widest of several such stretches. But to count as hyperbolic it has to be larger in size than ε₂ in both, and no such range is 0.05 eV wide. Within that stretch it comes nearest at 1.95 eV, where ε is 0.33 + 27i across c and −0.42 + 24i along c."]}, "run_times": {"this_property": ["r²SCAN single point with independent-particle optics (10 atoms, 392 k-points, 171 bands, k·p interpolation between the k-points): 2.0 min on 4 vCPUs (AMD EPYC)."]}}